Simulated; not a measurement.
{"formula": "V4AlSnC2", "space_group": "P-6m2", "property": "Mössbauer parameters", "of": {"nucleus": "119Sn"}, "method": {"name": "r²SCAN", "program": "dft", "known_error": "In our tests its isomer shifts missed 27 measured ones by 0.12 mm/s on average, and its splittings were typically a quarter off, and too large for tin(II)."}, "notes": ["The parameters are for atoms at rest. Velocities are for the γ ray of 23.87 keV. The splitting has the sign of eQVzz, for the excited level's tabulated quadrupole moment Q of −132 mb (Stone, IAEA, INDC(NDS)-0833, 2021).", "The isomer shift is against CaSnO₃ or SnO₂, from the density at the nucleus by a straight line that is fitted to the measured shifts of 27 sites. How well it ranks similar crystals hasn't been tested.", "Spin–orbit coupling is left out, which can move the gradients at and beside Sn. In our tests it moved some heavy elements' by next to nothing, and Bi's in Bi₂Se₃ by over half.", "The remaining notes are on the crystal's structure and ground state.", "r²SCAN puts grey tin, the reference for Sn, about 0.1 eV per atom too far below white tin, the metal (against the real difference in Mehl et al., arXiv:2010.07168). So a metal's formation energy can be about 0.1 eV too high for each Sn atom, as our fit to measured intermetallics also finds, with a wide scatter. That changes its energy above the hull only where elemental Sn is a competing phase."], "values": {"sites": {"Sn": {"isomer_shift_mm_per_s": 1.87, "quadrupole_splitting_mm_per_s": 2.15, "Vzz_1e21_V_per_m2": -26.0, "asymmetry": 0, "Vzz_axis": "along c"}}}, "structure": {"cell": {"a": 2.987, "c": 13.026}, "sites": [["V", "2g", 0, 0, 0.3275], ["V", "2h", "1/3", "2/3", 0.1631], ["Al", "1a", 0, 0, 0], ["Sn", "1d", "1/3", "2/3", 0.5], ["C", "2i", "2/3", "1/3", 0.2454]], "relaxed_in": "r²SCAN", "starting_structure": "a calculated one, made by putting other elements into a structure from the Materials Project or the Crystallography Open Database and relaxing it with the learned potential PET-OMat"}, "ground_state": {"method": "r²SCAN", "program": "dft", "energy_above_hull_meV_per_atom": 53, "magnetic_order": "none"}, "notes_on_the_results": {"notes": ["By Löwdin's projections, Sn's valence shell holds 1.37 s and 2.91 p electrons, of which the p orbital along the axis of Vzz holds 1.22 electrons, and the two across it 0.84 each on average. These counts move charge from anions to cations, so they compare only between sites with like neighbours, and to about 0.03 electron. In our tests such counts followed large changes of a gradient, but not always those of about 10%. In a few test crystals an s electron was worth about +3.6 mm/s of shift, and a p electron −0.4."]}, "run_times": {"this_property": ["r²SCAN single point with electric field gradients (8 atoms, 5,103 k-points): 15 s on 16 vCPUs (AMD EPYC).", "r²SCAN single point with electric field gradients (8 atoms, 2,205 k-points): 24 s on 4 vCPUs (AMD EPYC).", "r²SCAN single point (8 atoms, 1,200 k-points): 27 s on 4 vCPUs (AMD EPYC).", "Together these used 7.4 vCPU-minutes."]}}